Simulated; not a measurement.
{"formula": "Ba2MgSe3", "space_group": "Pnma", "property": "band gap under pressure", "method": {"name": "r²SCAN+rVV10, from cells of slightly less and more volume with the shape and atoms relaxed, at 0 K", "program": "dft", "known_error": "In our tests of r²SCAN on nine mostly stiff crystals without moments, the gap's dE/d ln V was on average 1.0 eV from the measured one and its dE/dP 7 meV per GPa, though a soft crystal's error per GPa can be many times that."}, "notes": ["The remaining notes are on the crystal's structure and ground state.", "The gap in r²SCAN+rVV10 is typically 20 to 30% too narrow, by our tests."], "structure": {"cell": {"a": 9.201, "b": 4.477, "c": 17.824}, "sites": [["Ba", "4c", 0.08, 0.25, 0.2137], ["Ba", "4c", 0.2363, 0.25, 0.9563], ["Mg", "4c", 0.1247, 0.25, 0.6319], ["Se", "4c", 0.0066, 0.25, 0.4018], ["Se", "4c", 0.1822, 0.25, 0.7728], ["Se", "4c", 0.3762, 0.25, 0.5723]], "relaxed_in": "r²SCAN+rVV10", "starting_structure": "a calculated one from the Alexandria database"}, "values": {"gap_slope_with_pressure_meV_per_GPa": -43.6, "gap_slope_with_log_volume_eV": 1.8, "least_direct_gap_slope_with_log_volume_eV": 1.8, "hydrostatic_bulk_modulus_GPa": 41.3}, "ground_state": {"method": "r²SCAN+rVV10", "program": "dft", "energy_above_hull_meV_per_atom": 0, "band_gap_eV": 2.38, "magnetic_order": "none"}, "notes_on_the_results": {"notes": ["With 2% less and more volume (steps of 0.02 in ln V), and the shape and atoms relaxed, the pressure changes by +0.86 and −0.79 GPa, which is a bulk modulus of 41.3 GPa. Each 1% of volume changes a by 0.37%, b by 0.28% and c by 0.35%.", "The r²SCAN+rVV10 gap changes by −37 meV when squeezed and by +35 meV when stretched, so dE/d ln V is 1.80 eV and dE/dP is −43.6 meV per GPa.", "The gap stays direct, so the least direct gap has nearly the same slope."]}, "run_times": {"this_property": ["r²SCAN+rVV10 relaxation in a fixed cell, 6 runs (24 atoms, 56 k-points): from 29 s (4 steps) to 61 s (5 steps) on 16 vCPUs, summing to 4.3 min.", "r²SCAN+rVV10 single point with band energies, 3 runs (24 atoms, 12 k-points, bands at 36 k-points): 12 to 31 s each on 16 vCPUs, summing to 65 s.", "Together these used 87 vCPU-minutes."]}}